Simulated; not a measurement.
{"formula": "As2Te3", "space_group": "P2_1/m", "property": "refractive index and optical absorption", "method": {"name": "r²SCAN+rVV10 by independent particles, moved to HSE06's gap, without excitons, local fields, phonons or spin–orbit coupling", "program": "dft", "known_error": "In our tests on 54 crystals with direct gaps over 1.2 eV, it missed the refractive index measured below the gap by 3% on average, while Abbe numbers were about a quarter too high, and absorption near the edge was often only half the measured."}, "notes": ["Local fields would lower the index and the absorption most for light polarised perpendicular to its layers. In our tests on four layered semiconductors, that index less the one within the layers was 0.2 to 0.6 too high, so a large birefringence may be half the real one, and a small one many times too small or of the wrong sign. If p, d or f levels of Te form a band edge, spin–orbit coupling mixes them, which can brighten a weak or forbidden transition, though not one that parity forbids, and can shrink the spread between polarisations.", "Coordinates of k are in the reciprocal axes of the conventional cell.", "The remaining notes are on the crystal's structure and ground state.", "A real form can lie above another if it is made at high pressure or temperature. DFT can also misrank two forms, as r²SCAN puts rutile above anatase, and hcp Co above bcc.", "With spin–orbit coupling a gap in r²SCAN+rVV10 is usually too narrow, so it needn't be nearer the real one than the gap without."], "caution": "The crystal's structure or ground state is in some doubt; see the notes after the results.", "values": {"refractive_index_at_long_wavelengths": 6.42, "electronic_permittivity": 41.2, "refractive_index_at_589_nm": 5.88, "refractive_index_at_589_nm_by_polarisation": {"along b": 5.41, "at 3° from a": 5.31, "nearly perpendicular to the ab plane": 6.96}, "birefringence_at_long_wavelengths": 0.785, "birefringence_at_589_nm": 1.648, "abbe_number": null, "onset_of_direct_absorption_at_1_per_μm_eV": 0.76, "onset_above_band_gap_eV": 0.14, "onset_of_direct_absorption_at_10_per_μm_eV": 1.02, "direct_absorption_at_589_nm_per_μm": 130, "efficiency_of_an_ideal_solar_cell_0.5_μm_thick_by_direct_absorption_percent": 18.6}, "measured": ["Measured on As2Te3 (phase not stated): refractive index 3.8 (film, wavelength 1-8 um)."], "structure": {"cell": {"a": 7.008, "b": 16.234, "c": 10.328, "beta": 103.06}, "sites": [["As", "2e", 0.386, 0.25, 0.2093], ["As", "2e", 0.6016, 0.25, 0.8171], ["As", "4f", 0.1007, 0.1293, 0.821], ["As", "4f", 0.1053, 0.6209, 0.8076], ["As", "4f", 0.4005, 0.5091, 0.177], ["Te", "2a", 0, 0, 0], ["Te", "2e", 0.208, 0.25, 0.6577], ["Te", "2e", 0.7707, 0.25, 0.3475], ["Te", "2e", 0.9923, 0.25, 0.9927], ["Te", "4f", 0.2181, 0.0007, 0.6581], ["Te", "4f", 0.2716, 0.1243, 0.3479], ["Te", "4f", 0.2895, 0.6249, 0.342], ["Te", "4f", 0.4941, 0.1256, 0.993]], "relaxed_in": "r²SCAN+rVV10", "starting_structure": "a calculated one from the Materials Project"}, "ground_state": {"method": "r²SCAN+rVV10", "program": "dft", "energy_above_hull_meV_per_atom": 16, "magnetic_order": "none"}, "notes_on_the_results": {"notes": ["Every transition is moved up by 0.24 eV, which makes the least direct gap 0.66 eV, as in HSE06. The band gap in HSE06 is 0.62 eV, and without phonons nothing is absorbed between the two.", "The transition across r²SCAN+rVV10's least direct gap, at a point near k = (0.11, 0.39, −0.43), is weak: its Kane energy 2|p|²/m is 0.62 eV, as a mean over polarisations. The first transition at that point whose mean Kane energy is 1 eV or more lies 0.31 eV higher.", "Some polarisation reaches 1 per μm at 0.69 eV, and at 0.84 eV all of them do, a spread of 0.15 eV. The first polarisation lies nearly perpendicular to the ab plane and the last along b, 90° apart.", "Up to 8 eV, the mean ε₂, smoothed, has a peak of 72 at 2.0 eV.", "Light of 589 nm lies above the direct gap, so the index there is the real part of a complex one, which we haven't tested and which can change fast with the wavelength. The mean index doesn't rise from 656 nm to 486, where it is 7.19 and 3.45, so it has no Abbe number.", "Sunlight (AM1.5G) offers 61.5 mA/cm² above the band gap of 0.62 eV, of which a film 500 nm thick on a mirror, with no reflection at its front, absorbs 57.9. With only the radiative loss of a perfect absorber with that gap, a film's efficiency would be 18.6%.", "The onsets share the error of HSE06's gap. In our tests on 27 semiconductors to which it gave under 1 eV, HSE06 missed the measured gap by 0.2 eV on average.", "The remaining notes are on the crystal's structure and ground state.", "The crystal lies 16 meV per atom above another structure of this formula, a measured one (COD 9017478) in space group C2/m, whose strongest bonds, judged by their lengths, form chains.", "The ground state's band edges weren't searched for again with spin–orbit coupling, so its gap with that may be too wide.", "In r²SCAN+rVV10, a gap as narrow as this crystal's is often half the real one, or less."]}, "run_times": {"this_property": ["HSE06 single point with band energies (40 atoms, 6 k-points, bands at 10 k-points): 3.0 min on 32 vCPUs (Intel Xeon).", "r²SCAN+rVV10 single point with independent-particle optics, 2 runs (40 atoms, 40 k-points): 99 s (1 k-point for the optics, 51 empty bands) and 96 min (201 empty bands) on 16 vCPUs (AMD EPYC).", "Together these used 28 vCPU-hours."]}}